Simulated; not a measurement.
{"kind": "the pinning of a ferroelectric domain wall by a point defect", "material": "ZrO₂", "phase": "the polar orthorhombic phase (Pca2₁), with its long axis a, its polar and spacer layers of oxygen stacked along b, and its polar axis c. Its non-polar parent is taken as the cubic fluorite", "condition": "on its own relaxed lattice", "wall": "180° wall on (100), with the tetragonal pattern reversed and the polar layers in register", "domains": "B is A under the operation (a,b,−c) about a cation's site of the cubic fluorite. The tetragonal pattern is the oxygen columns' alternating shift along a.", "route": "As the wall moves, the threefold oxygens pass through the cations' plane, into the next tetrahedron along c.", "defect": "La in place of Zr paired with a vacancy of O, with a charge of +1", "site": "at (0, 0, 0) and (−0.25, −0.25, 0.25) of the non-polar parent's cell. The oxygen's site has 3 cation neighbours in A and 3 in B", "method": "Plane-wave PAW DFT at 0 K, with no applied field and no zero-point energy, in our DFT code, whose builds are named with the runs below. The main method is r²SCAN+rVV10, on whose forces the structures were relaxed. The periodic cell has 192 sites and two walls, and is 42 Å long. Its vectors are held at the clean cell's, midway through a step. The defect repeats every 7.2 Å along the wall, one to 51 Å², and every energy is for that area. A uniform background balances its charge, with no correction. Its images make a charged sheet, whose field can attract a wall that is more polarisable than a domain. One wall was put at 6 places, 2.6 Å apart. At each, the defect began on its own site, wherever the switching had carried that, and its diffusion wasn't searched. Deep in a domain the defect lies 11.2 Å or more from either wall. Each time DFT relaxed it, the learned potential PET-MAD then relaxed 11 shaken copies, and DFT tried the lowest other forms that it found, and those from the wall's other places, if any. PET-MAD also relaxed up to 22 starts each time with one nearby oxygen moved by about 1 Å. DFT tried up to three low forms from those, and any like forms from the other places, short of a hop, which lowered none of the structures. The cell's second wall has a slightly higher form than the first, and fell out of it in 1 of the relaxations. Each time it was put back and the cell relaxed again, so that its fall wouldn't count as the defect's. Switching carries one part of the defect along, and a wall that leaves it behind wasn't calculated. A wall's stated distance leaves out any slide or lean of under a fifth of a step. At its lowest place, the host's moves and any empty site count from a clean cell whose wall lies only about there, which can shift them by 0.1 Å or more. A climbing elastic band joins each place to the next. It began on the clean wall's path, and on another too where PET-MAD found a lower one from other orders of the moving rows. The values in r²SCAN, PBEsol, LDA and HSE06 are single points on the main method's structures, stretched to each one's own lattice, which tend to agree better than separate relaxations would. VASP 6.6.1 repeated the main method's points, with its own PAW potentials at 600 eV. Our DFT code's energies are on a shifted 2×2×1 k-mesh, at a cutoff of 540 eV (510 in HSE06). Its search for lower electronic states was on for each of those points, which were closed shells, without spin.", "numerical_checks": "For 55 cases in AlN, GaN and ZnO, a cell of 1.5 or 2 times the area, with longer columns, changed 54 bindings by 0.012 eV on average (7% of their mean size, and 0.15 eV at most, though some under 0.04 eV rose by half or more), and one by 0.22 eV, or 46% (GaN's N vacancy with a charge of +3, which took another form in the wider cell). But the barrier through the defect, less the clean wall's, fell in 46 of the 47 that have one, on average by about 100% of its mean size, and in nine enough to change its sign. For three defects in PbTiO₃, at 2.25 times the area, those two changes were 27% and 87%. For six at HfO₂'s Pbca wall, at twice the area, they were 7% and 104%, and for a charged vacancy the second changed sign. At another of HfO₂'s (010) walls three bindings fell by 8 to 38%, most for a charged vacancy that had held the wall partway through a step. So barriers, and such bindings, hold only for the cell that is named. Other walls of fluorites, and the niobates, hadn't been compared so. In 16 cases VASP's bindings on the same structures differed by 4% on average. Three times as many shaken copies changed none of 15 defects in AlN, HfO₂ and PbTiO₃ by over 1 meV, but shakes can miss a lower form altogether. Only fluorites can have had such starts, and the method says if they did. ", "series": ["The 180° wall on (100), with the tetragonal pattern reversed and the polar layers in register, moving so that the threefold oxygens pass through the cations' plane, into the next tetrahedron along c, in ZrO₂, on its own relaxed lattice, with a defect at (0, 0, 0) and (−0.25, −0.25, 0.25) of the non-polar parent's cell, in a supercell of 192 sites, changing the defect", "The 180° wall on (100), with the tetragonal pattern reversed and the polar layers in register, moving so that the threefold oxygens pass through the cations' plane, into the next tetrahedron along c, with La in place of a cation paired with a vacancy of O, with a charge of +1, at (0, 0, 0) and (−0.25, −0.25, 0.25) of the non-polar parent's cell, in a supercell of 192 sites, changing the crystal"], "lab_check": "No measured wall energy, barrier or binding energy was found for HfO₂ or ZrO₂, so these values are unchecked. Of the first twelve 180° walls calculated in Hf₀.₅Zr₀.₅O₂, the main method's lowest is the one that is locally Pbca, which is the one that has been imaged (PMC8814215). That is a weak test, since earlier calculations agree. A preprint's line scans find more La at two of HfO₂'s walls than in the domains (arXiv:2603.15041), and our mark, set beforehand, was that La paired with a vacancy binds by over 0.05 eV at more than half of the walls. It does so at four of the six that were calculated, one of them by only 0.07 eV, and the other two give no binding, since the vacancy hops. That too is weak, as it tests only a sign, and our rule for telling a hop was settled after those runs.", "doubts": ["Some of these results are doubtful; see the notes after them."], "frame": "The wall lies in the xy plane, with the domain A above it and B below, and a step moves it upwards, so that B grows. From the non-polar parent, A's cations are shifted against its anions towards +x, and B's towards −x, and at a 90° wall both towards +z as well. A row is a line of atoms along x.", "meanings": "The binding energy is how far the lowest of the wall's places lies below the defect deep in the domain that it prefers. It's about zero or negative for a defect that repels the wall. It's counted from the named site, and another may be far lower even in a domain. The highest climb is the largest rise from any place to a later one as the wall passes, where steps beyond those calculated are taken to have the clean barrier.", "binding_energy_eV": {"r²SCAN+rVV10": 0.989, "r²SCAN": 1.038, "PBEsol": 0.94, "LDA": 0.927, "HSE06": 1.12, "r²SCAN+rVV10 in VASP": 0.987}, "energy_deep_in_B_less_that_deep_in_A_eV": {"r²SCAN+rVV10": -0.004, "r²SCAN": -0.003, "PBEsol": -0.004, "LDA": -0.005, "HSE06": -0.004, "r²SCAN+rVV10 in VASP": -0.003}, "clean_wall's_barrier_eV": {"r²SCAN+rVV10": 0.077, "r²SCAN": 0.071, "PBEsol": 0.086, "LDA": 0.103, "HSE06": 0.079, "r²SCAN+rVV10 in VASP": 0.076}, "highest_climb_to_pass_the_defect_upwards_and_downwards_eV": {"r²SCAN+rVV10": [1.066, 1.203], "r²SCAN": [1.109, 1.241], "PBEsol": [1.026, 1.148], "LDA": [1.03, 1.147], "HSE06": [1.199, 1.334], "r²SCAN+rVV10 in VASP": [1.064, 1.2]}, "agreement": "The methods agree on the sign of the defect's binding energy to the wall, and span 17% of the largest value. The methods agree on the sign of the highest climb to pass the defect, in the harder direction, less the clean wall's barrier, and span 17% of the largest value.", "as_the_wall_passes": {"states": ["defect deep in A", "wall 5.9 Å below the pair's middle", "top of band 1", "wall 3.3 Å below the pair's middle", "top of band 2", "wall 1.0 Å above the pair's middle", "top of band 3", "wall 4.6 Å above the pair's middle", "top of band 4", "wall 7.2 Å above the pair's middle", "defect deep in B"], "energies_eV": {"r²SCAN+rVV10": [0.0, 0.037, 0.206, 0.122, 0.21, -0.993, -0.091, -0.09, 0.058, -0.041, -0.004], "r²SCAN": [0.0, 0.04, 0.2, 0.127, 0.195, -1.041, -0.093, -0.092, 0.051, -0.041, -0.003], "PBEsol": [0.0, 0.033, 0.203, 0.109, 0.192, -0.945, -0.073, -0.073, 0.075, -0.034, -0.004], "LDA": [0.0, 0.027, 0.215, 0.1, 0.207, -0.932, -0.07, -0.069, 0.095, -0.034, -0.005], "HSE06": [0.0, 0.044, 0.21, 0.133, 0.194, -1.123, -0.093, -0.092, 0.06, -0.042, -0.004], "r²SCAN+rVV10 in VASP": [0.0, 0.036, 0.205, 0.122, 0.21, -0.99, -0.087, -0.088, 0.061, -0.039, -0.003]}}, "in_r²SCAN+rVV10": {"clean_wall_energy_mJ_per_m2": 232, "single_domain": {"lattice_Å": {"a": 5.271, "b": 5.06, "c": 5.083}, "change_of_polarisation_as_the_wall_passes_by_Berry_phases_µC_per_cm2": 132.8}, "deep_in_A": {"La in place of Zr": {"distances_to_the_nearest_counter_ions_Å": [2.28, 2.31, 2.39, 2.45, 2.48, 2.48, 2.81, 3.15], "Bader_charge": 2.11}, "a vacancy of O": {"distances_of_the_nearest_counter_ions_from_the_empty_site_Å": [1.76, 2.36, 2.4, 3.3]}, "from_the_first_part_to_the_second_Å": [0.65, -1.46, -0.73], "furthest_move_of_a_host_atom": "O, by 0.35 Å"}, "deep_in_B": {"La in place of Zr": {"distances_to_the_nearest_counter_ions_Å": [2.28, 2.31, 2.39, 2.45, 2.48, 2.48, 2.81, 3.15], "Bader_charge": 2.11}, "a vacancy of O": {"distances_of_the_nearest_counter_ions_from_the_empty_site_Å": [1.75, 2.37, 2.4, 3.3]}, "from_the_first_part_to_the_second_Å": [-0.65, -1.46, -0.72], "furthest_move_of_a_host_atom": "O, by 0.35 Å"}, "at_the_lowest_of_the_wall's_places": {"La in place of Zr": {"distances_to_the_nearest_counter_ions_Å": [2.26, 2.29, 2.42, 2.48, 2.52, 2.53, 2.75, 2.92], "Bader_charge": 2.13}, "a vacancy of O": {"distances_of_the_nearest_counter_ions_from_the_empty_site_Å": [1.74, 2.25, 2.71, 3.11]}, "from_the_first_part_to_the_second_Å": [-0.28, -1.6, -0.63], "furthest_move_of_a_host_atom": "O, by 0.51 Å"}}, "from_the_last_filled_level_to_the_first_empty_one_on_the_k-mesh_deep_in_A_deep_in_B_and_at_the_lowest_place_eV": {"about": "The charged sheet bends the bands across this cell, which can narrow these by 1 eV or more, and in a squat cell its images can widen them. So they're neither the crystal's gap nor a lone defect's level.", "r²SCAN+rVV10": [3.26, 3.0, 3.66], "HSE06": [4.24, 3.99, 4.68], "with_the_walls_and_no_defect": {"r²SCAN+rVV10": 4.28, "HSE06": 5.4}}, "structure_in_r²SCAN+rVV10": {"about": "The atoms within 3.9 Å of the first-named part of the defect at the lowest of the wall's places, in Å from it.", "atoms": ["La 0.000 0.000 0.000", "O 0.555 -0.703 2.073", "O 1.278 1.223 -1.448", "O -2.266 -0.677 0.508", "O 1.159 1.756 1.311", "O -1.371 1.455 -1.539", "O -1.378 1.602 1.391", "O 1.626 -1.397 -1.720", "O 2.818 -0.536 0.544", "O -0.667 -0.723 -3.118", "Zr 2.284 2.590 -0.131", "Zr 2.411 0.306 2.496", "O -0.223 3.471 -0.603", "Zr -2.413 2.593 -0.139", "O 1.163 -3.226 1.136", "Zr 2.670 -2.468 -0.139", "Zr -2.685 0.287 2.440", "Zr 0.078 -2.548 -2.637", "Zr 0.062 2.648 -2.554", "Zr -0.109 -2.432 2.821", "Zr -2.799 -2.470 -0.131", "Zr 2.481 0.274 -2.849", "Zr -2.566 0.237 -2.817", "Zr -0.124 2.635 2.811", "O -1.274 -3.419 -1.307", "O -1.371 -3.383 1.347"]}, "notes_on_the_results": {"doubts": ["From 2 of its places all or part of the flat wall leant or moved, as it relaxed or in the search for lower forms.", "At its lowest place the wall is partway through a step. Holding it there costs more for a larger area, so the binding depends on the defects' spacing.", "Band 2 has a well on its way. Between its images the highest climbs, upwards and downwards, are 0.22 and 1.20 eV in r²SCAN+rVV10, while the other values count only its top and its ends."]}, "run_times": ["r²SCAN+rVV10 relaxation of the unit cell in our DFT code, with starts or steps proposed by the learned potential PET-MAD, and its Berry phases (12 atoms): 42 s on 8 vCPUs (AMD EPYC).", "r²SCAN+rVV10 relaxations and elastic bands of a clean wall in our DFT code, with starts or steps proposed by the learned potential PET-MAD and a rough term for long-range fields (96 atoms): 1,912 s on 16 vCPUs (Intel Xeon).", "r²SCAN+rVV10 single points in our DFT code, with a search for lower electronic states, 3 runs (96 to 192 atoms): 589 to 2,135 s each on 16 vCPUs (AMD EPYC, Intel Xeon).", "r²SCAN+rVV10 relaxations and elastic bands of the clean wall in the defect's cell, in our DFT code, with starts or steps proposed by the learned potential PET-MAD (192 atoms): 2,374 s on 32 vCPUs (AMD EPYC).", "r²SCAN+rVV10 relaxations of the defect with the wall at one place, in our DFT code, with starts or steps proposed by the learned potential PET-MAD, 9 runs (191 atoms): 136 to 459 s each on 16 vCPUs (AMD EPYC, Intel Xeon).", "r²SCAN+rVV10 relaxations in our DFT code, where the defect's forms at the wall's places differed, from each other's (191 atoms): 244 s on 16 vCPUs (AMD EPYC).", "a search by the learned potential PET-MAD for forms of the defect with one anion moved far, and r²SCAN+rVV10 relaxations in our DFT code of any low ones, 8 runs (191 atoms): 201 to 902 s each on 16 vCPUs (AMD EPYC, Intel Xeon).", "r²SCAN+rVV10 elastic bands of one step of the wall, in our DFT code, with starts or steps proposed by the learned potential PET-MAD, 4 runs (191 atoms): 1,168 to 5,122 s each on 16 vCPUs (AMD EPYC, Intel Xeon).", "r²SCAN relaxation of the unit cell in our DFT code, with starts or steps proposed by the learned potential PET-MAD, and its Berry phases (12 atoms): 49 s on 8 vCPUs (AMD EPYC).", "r²SCAN single points in our DFT code, with a search for lower electronic states, 2 runs (191 to 192 atoms): 1,275 to 1,456 s each on 16 vCPUs (AMD EPYC, Intel Xeon).", "PBEsol relaxation of the unit cell in our DFT code, with starts or steps proposed by the learned potential PET-MAD, and its Berry phases (12 atoms): 51 s on 8 vCPUs (AMD EPYC).", "PBEsol single points in our DFT code, with a search for lower electronic states, 2 runs (191 to 192 atoms): 203 to 507 s each on 16 vCPUs (AMD EPYC, Intel Xeon).", "LDA relaxation of the unit cell in our DFT code, with starts or steps proposed by the learned potential PET-MAD, and its Berry phases (12 atoms): 42 s on 8 vCPUs (AMD EPYC).", "LDA single points in our DFT code, with a search for lower electronic states, 2 runs (191 to 192 atoms): 201 to 1,473 s each on 16 vCPUs (AMD EPYC, Intel Xeon).", "HSE06 relaxation of the unit cell in our DFT code, with starts or steps proposed by the learned potential PET-MAD (12 atoms): 51 s on 8 vCPUs (AMD EPYC).", "HSE06 single points in our DFT code, with a search for lower electronic states (192 atoms): 3,836 s on 32 vCPUs (Intel Xeon).", "HSE06 single points in our DFT code, with a search for lower electronic states (191 atoms): 207 s on one H100."]}